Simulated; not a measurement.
{"formula": "MnTa2O6", "space_group": "Pbcn", "property": "Raman spectrum", "method": {"name": "harmonic modes at Γ, from force constants by displacements in r²SCAN+U, and Raman tensors by perturbation theory in PBEsol, with Placzek's formula for a powder's areas at 532 nm and 300 K, off resonance", "program": "The DFT code, with our own scripts for the modes, their symmetries and their areas", "known_error": "In our tests on 11 magnets with a gap, ten of them with a U, half of 62 measured Raman lines were met within 1.2%, and nine in ten within 3.8%."}, "notes": ["Strongest means of largest area. Widths aren't calculated, and a narrow line may stand taller.", "At third order the DFT code takes a magnet only in a GGA without a U, whose gap is usually far too narrow, and the response may then be several times too large. So the lines' areas, the permittivity and any longitudinal frequency are unsettled, and nothing that rests on them counts as a value.", "Only a few kinds of bond are examined in naming a mode's motion, so it may also stretch others.", "Scattering by magnons is left out.", "The values leave out spin–orbit coupling.", "The remaining notes are on the crystal's structure and ground state.", "In our tests on oxides of divalent Mn or Ni, the gap in r²SCAN with a U was mostly too narrow, by up to 1.8 eV.", "r²SCAN+U can choose the wrong magnetic order, or give one to a crystal that really has none."], "caution": "Some of these results are doubtful; see the notes after them.", "values": {"lines_allowed_by_symmetry": 54, "strongest_line_cm-1": null, "strongest_line_percent_of_area": null, "strongest_line_efficiency_1e-9_per_cm_per_sr": null, "total_efficiency_1e-9_per_cm_per_sr": null, "lines": [{"frequency_cm-1": 55, "symmetry": "B3g", "area_percent_of_strongest": null, "kinetic_energy_and_motion": "Ta 82%, O 18%"}, {"frequency_cm-1": 56, "symmetry": "Ag", "area_percent_of_strongest": null, "kinetic_energy_and_motion": "Ta 84%, O 16%"}, {"frequency_cm-1": 95, "symmetry": "B2g", "area_percent_of_strongest": null, "kinetic_energy_and_motion": "Ta 83%, O 17%"}, {"frequency_cm-1": 107, "symmetry": "B1g", "area_percent_of_strongest": null, "kinetic_energy_and_motion": "Ta 85%"}, {"frequency_cm-1": 110, "symmetry": "B2g", "area_percent_of_strongest": null, "kinetic_energy_and_motion": "Ta 72%, Mn 16%"}, {"frequency_cm-1": 112, "symmetry": "B3g", "area_percent_of_strongest": null, "kinetic_energy_and_motion": "Ta 88%"}, {"frequency_cm-1": 119, "symmetry": "Ag", "area_percent_of_strongest": null, "kinetic_energy_and_motion": "Ta 67%, Mn 25%"}, {"frequency_cm-1": 147, "symmetry": "B1g", "area_percent_of_strongest": null, "kinetic_energy_and_motion": "Ta 54%, Mn 39%"}, {"frequency_cm-1": 151, "symmetry": "B1g", "area_percent_of_strongest": null, "kinetic_energy_and_motion": "Ta 57%, O 23%, Mn 20%"}, {"frequency_cm-1": 161, "symmetry": "B2g", "area_percent_of_strongest": null, "kinetic_energy_and_motion": "Ta 66%, Mn 26%"}, {"frequency_cm-1": 164, "symmetry": "B3g", "area_percent_of_strongest": null, "kinetic_energy_and_motion": "Mn 80%"}, {"frequency_cm-1": 172, "symmetry": "B1g", "area_percent_of_strongest": null, "kinetic_energy_and_motion": "Mn 59%, Ta 32%"}, {"frequency_cm-1": 174, "symmetry": "B3g", "area_percent_of_strongest": null, "kinetic_energy_and_motion": "Mn 51%, Ta 28%, O 22%"}, {"frequency_cm-1": 186, "symmetry": "Ag", "area_percent_of_strongest": null, "kinetic_energy_and_motion": "Ta 70%, O 26%"}, {"frequency_cm-1": 194, "symmetry": "B3g", "area_percent_of_strongest": null, "kinetic_energy_and_motion": "O 65%, Ta 24%"}, {"frequency_cm-1": 202, "symmetry": "Ag", "area_percent_of_strongest": null, "kinetic_energy_and_motion": "Mn 66%, Ta 23%"}, {"frequency_cm-1": 212, "symmetry": "B2g", "area_percent_of_strongest": null, "kinetic_energy_and_motion": "Mn 54%, Ta 39%"}, {"frequency_cm-1": 215, "symmetry": "B1g", "area_percent_of_strongest": null, "kinetic_energy_and_motion": "Ta 35%, Mn 33%, O 31%"}, {"frequency_cm-1": 237, "symmetry": "Ag", "area_percent_of_strongest": null, "kinetic_energy_and_motion": "O 85%"}, {"frequency_cm-1": 248, "symmetry": "B2g", "area_percent_of_strongest": null, "kinetic_energy_and_motion": "O 92%"}, {"frequency_cm-1": 255, "symmetry": "B1g", "area_percent_of_strongest": null, "kinetic_energy_and_motion": "O 55%, Mn 34%"}, {"frequency_cm-1": 263, "symmetry": "B3g", "area_percent_of_strongest": null, "kinetic_energy_and_motion": "Mn 47%, O 27%, Ta 26%"}, {"frequency_cm-1": 271, "symmetry": "B3g", "area_percent_of_strongest": null, "kinetic_energy_and_motion": "O 100%"}, {"frequency_cm-1": 272, "symmetry": "Ag", "area_percent_of_strongest": null, "kinetic_energy_and_motion": "O 88%"}, {"frequency_cm-1": 284, "symmetry": "Ag", "area_percent_of_strongest": null, "kinetic_energy_and_motion": "O 91%"}, {"frequency_cm-1": 287, "symmetry": "B2g", "area_percent_of_strongest": null, "kinetic_energy_and_motion": "O 94%"}, {"frequency_cm-1": 305, "symmetry": "B1g", "area_percent_of_strongest": null, "kinetic_energy_and_motion": "O 99%"}, {"frequency_cm-1": 312, "symmetry": "B2g", "area_percent_of_strongest": null, "kinetic_energy_and_motion": "O 95%"}, {"frequency_cm-1": 320, "symmetry": "B3g", "area_percent_of_strongest": null, "kinetic_energy_and_motion": "O 74%, Ta 25%"}, {"frequency_cm-1": 323, "symmetry": "Ag", "area_percent_of_strongest": null, "kinetic_energy_and_motion": "O 99%"}, {"frequency_cm-1": 325, "symmetry": "B1g", "area_percent_of_strongest": null, "kinetic_energy_and_motion": "O 84%"}, {"frequency_cm-1": 373, "symmetry": "B3g", "area_percent_of_strongest": null, "kinetic_energy_and_motion": "O 96%"}, {"frequency_cm-1": 390, "symmetry": "B1g", "area_percent_of_strongest": null, "kinetic_energy_and_motion": "O 95%"}, {"frequency_cm-1": 395, "symmetry": "B2g", "area_percent_of_strongest": null, "kinetic_energy_and_motion": "O 99%"}, {"frequency_cm-1": 396, "symmetry": "Ag", "area_percent_of_strongest": null, "kinetic_energy_and_motion": "O 92%"}, {"frequency_cm-1": 436, "symmetry": "B3g", "area_percent_of_strongest": null, "kinetic_energy_and_motion": "O 92%; stretches Ta–O"}, {"frequency_cm-1": 444, "symmetry": "B1g", "area_percent_of_strongest": null, "kinetic_energy_and_motion": "O 100%"}, {"frequency_cm-1": 460, "symmetry": "B3g", "area_percent_of_strongest": null, "kinetic_energy_and_motion": "O 99%; stretches Ta–O"}, {"frequency_cm-1": 464, "symmetry": "B2g", "area_percent_of_strongest": null, "kinetic_energy_and_motion": "O 95%"}, {"frequency_cm-1": 514, "symmetry": "B1g", "area_percent_of_strongest": null, "kinetic_energy_and_motion": "O 97%; stretches Ta–O"}, {"frequency_cm-1": 520, "symmetry": "B2g", "area_percent_of_strongest": null, "kinetic_energy_and_motion": "O 99%; stretches Ta–O"}, {"frequency_cm-1": 523, "symmetry": "Ag", "area_percent_of_strongest": null, "kinetic_energy_and_motion": "O 98%; stretches Ta–O"}, {"frequency_cm-1": 536, "symmetry": "Ag", "area_percent_of_strongest": null, "kinetic_energy_and_motion": "O 97%; stretches Ta–O"}, {"frequency_cm-1": 596, "symmetry": "B1g", "area_percent_of_strongest": null, "kinetic_energy_and_motion": "O 98%; stretches Ta–O"}, {"frequency_cm-1": 610, "symmetry": "B2g", "area_percent_of_strongest": null, "kinetic_energy_and_motion": "O 93%; stretches Ta–O"}, {"frequency_cm-1": 613, "symmetry": "B3g", "area_percent_of_strongest": null, "kinetic_energy_and_motion": "O 98%; stretches Ta–O"}, {"frequency_cm-1": 642, "symmetry": "Ag", "area_percent_of_strongest": null, "kinetic_energy_and_motion": "O 96%; stretches Ta–O"}, {"frequency_cm-1": 684, "symmetry": "B1g", "area_percent_of_strongest": null, "kinetic_energy_and_motion": "O 95%; stretches Ta–O"}, {"frequency_cm-1": 718, "symmetry": "B3g", "area_percent_of_strongest": null, "kinetic_energy_and_motion": "O 94%; stretches Ta–O"}, {"frequency_cm-1": 821, "symmetry": "B2g", "area_percent_of_strongest": null, "kinetic_energy_and_motion": "O 95%; stretches Ta–O"}, {"frequency_cm-1": 831, "symmetry": "B1g", "area_percent_of_strongest": null, "kinetic_energy_and_motion": "O 97%; stretches Ta–O"}, {"frequency_cm-1": 843, "symmetry": "B3g", "area_percent_of_strongest": null, "kinetic_energy_and_motion": "O 98%; stretches Ta–O"}, {"frequency_cm-1": 874, "symmetry": "Ag", "area_percent_of_strongest": null, "kinetic_energy_and_motion": "O 94%; stretches Ta–O"}, {"frequency_cm-1": 876, "symmetry": "B2g", "area_percent_of_strongest": null, "kinetic_energy_and_motion": "O 94%; stretches Ta–O"}], "optical_modes_by_where_symmetry_allows_them": {"Raman": "13Ag + 14B1g + 13B2g + 14B3g", "infrared": "13B1u + 12B2u + 13B3u", "neither Raman nor infrared": "13Au"}, "mean_electronic_permittivity_in_PBEsol": null}, "structure": {"cell": {"a": 14.458, "b": 5.787, "c": 5.091}, "sites": [["Mn", "4c", 0, 0.1732, 0.25], ["Ta", "8d", 0.1624, 0.3234, 0.7354], ["O", "8d", 0.0821, 0.1172, 0.5956], ["O", "8d", 0.0996, 0.4014, 0.0589], ["O", "8d", 0.2442, 0.3716, 0.4101]], "relaxed_in": "r²SCAN+U (U = 1.7 eV on Mn)", "starting_structure": "a measured one from the Crystallography Open Database"}, "ground_state": {"method": "r²SCAN+U", "program": "dft", "energy_above_hull_meV_per_atom": 0, "magnetic_order": "antiferromagnetic"}, "notes_on_the_results": {"notes": ["By the unsettled areas, the line of largest area, at 874 cm⁻¹ and of symmetry Ag, has an efficiency of 5222 × 10⁻⁹ per cm and steradian, and 56% of the area of all the lines. Together, they have 9331 × 10⁻⁹ per cm and steradian.", "In the vibration at 874 cm⁻¹, with the largest move of an atom taken as 0.1 Å, the first-order changes of length include −0.01 to +0.11 Å for Ta–O (1.81 to 2.05 Å long, and changing most at 1.81) and −0.07 to −0.02 Å for Mn–O (2.15 to 2.20 Å long, and changing most at 2.20).", "For the three strongest lines by the unsettled areas, the sites with at least 15% of the kinetic energy are: O1 (89%) in the Ag line at 874 cm⁻¹; O3 (61%) and O2 (33%) in the Ag line at 536 cm⁻¹; Ta (67%) and Mn (25%) in the Ag line at 119 cm⁻¹. An element's sites are numbered in the structure's order.", "With a least direct gap of only 2.00 eV in PBEsol, the Raman strengths are rough, and in our test a gap of 1.2 eV gave ZnO the wrong strongest line. They grow fast as a gap narrows, so any error in the gap shows in them, and a laser of 2.33 eV that is near the real gap, or above it, gives other strengths, by resonance.", "A separate calculation of its harmonic spectrum, by frozen waves, found no imaginary mode at its own wavevectors."]}, "run_times": {"this_property": ["r²SCAN+U finite-difference Γ-point phonons with their ground state (36 atoms, 24 k-points, spin-polarised): 26 min on 16 vCPUs (AMD EPYC).", "PBEsol single point (36 atoms, 24 k-points, spin-polarised): 36 s on 4 vCPUs (AMD EPYC).", "PBEsol single point (36 atoms, 100 k-points, spin-polarised): 31 s on 16 vCPUs (AMD EPYC).", "PBEsol DFPT Raman tensors and χ⁽²⁾ with their ground state (36 atoms, 40 k-points, 72-point k-mesh for the field's response in a reduced basis, spin-polarised): 36 min on 16 vCPUs (AMD EPYC).", "PBEsol single point with band energies, 3 runs (36 atoms, 100 k-points, spin-polarised): from 33 s (bands at 7 k-points) to 56 s (bands at 48 k-points) on 16 vCPUs (AMD EPYC), summing to 2.2 min.", "Together these used 17 vCPU-hours."]}}